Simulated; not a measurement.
{"formula": "LaMn2C3", "space_group": "Cmcm", "property": "orbital make-up of the electronic states", "method": {"name": "r²SCAN, with Löwdin's projections of the states", "program": "our DFT code", "known_error": "In our tests on 61 crystals, our DFT code and VASP agreed within 0.05 eV on a centre and 1 point on a share nine times in ten, but another choice of orbitals often changes a share by 10 to 60% of itself, and typically moves a centre by 0.1 eV, or by 0.3 for an early metal's d and 0.7 for a metal's p."}, "notes": ["Our DFT code projects the states on free atoms' orbitals, made orthogonal by Löwdin's method, and our own script averages over energy, so counts and shares are approximate.", "A shell's centre is the mean energy of the middle 80% of its filled states, over all its element's atoms, and its marks are the means around their 10% and 90% points. Its count includes its share of the bonds, so a formally empty shell has one too.", "Energies are from the Fermi level, and states are counted down to −12 eV, or −17 for La 5d and C 2p. A shell may have gaps between its marks, so its centre is a mean and needn't be a level. Weight in a distant band can pull a mark far out, and the centre too.", "Densities of states are of both spins, and are converged to about 5%, except beside narrow peaks and in dips. Those at the Fermi level are averaged over about 0.1 eV, so beside a steep edge they take in its tail.", "The rest of the states lies in shells that aren't named, such as most elements' outer s, or in no orbital, as between the atoms. Most metals' empty p shells aren't projected on, so their neighbours' counts and shares take in part of that weight.", "The d shell of La is wide enough to take in part of the neighbours' states, so its weight in the filled states and at the Fermi level can be too high.", "The f shell of La is empty in the free atom, so its count is mixed in from other states, and its weight in the filled states and at the Fermi level depends much on the projection.", "The remaining notes are on the crystal's structure and ground state.", "r²SCAN can give a metal moments that are too large, or that the real one lacks, and can choose the wrong order."], "structure": {"cell": {"a": 6.535, "b": 9.781, "c": 4.902}, "sites": [["La", "4c", 0, 0.2073, 0.25], ["Mn", "8e", 0.31, 0, 0], ["C", "4c", 0, 0.5825, 0.25], ["C", "8g", 0.1076, 0.9242, 0.25]], "relaxed_in": "r²SCAN", "starting_structure": "a calculated one from the Alexandria database"}, "values": {"filled_shells": {"La 5d": {"electrons_per_atom": 1.8, "centre_eV": -3.35, "lower_mark_eV": null, "upper_mark_eV": -0.7}, "La 4f": {"electrons_per_atom": 0.2, "centre_eV": -2.24, "lower_mark_eV": -6.0, "upper_mark_eV": -0.4}, "Mn 3d": {"electrons_per_atom": 5.7, "centre_eV": -2.8, "lower_mark_eV": -5.9, "upper_mark_eV": -0.8}, "C 2p": {"electrons_per_atom": 3.2, "centre_eV": -4.54, "lower_mark_eV": -7.8, "upper_mark_eV": -1.7}}, "states_at_the_fermi_level_per_eV_per_atom": 0.25, "mean_states_per_eV_per_atom_in_ranges_from_the_fermi_level": {"−1.5 to 0 eV": 0.54, "−0.3 to 0 eV": 0.24, "0 to 0.3 eV": 0.39, "0 to 1.5 eV": 0.61}, "shares_at_the_fermi_level_percent": {"Mn 3d": 60, "La 5d": 18, "C 2p": 13, "La 4f": 3, "the rest": 6}, "states_at_the_fermi_level_per_eV_per_atom_of_its_element": {"La 5d": 0.27, "La 4f": 0.049, "Mn 3d": 0.44, "C 2p": 0.065}}, "ground_state": {"method": "r²SCAN", "program": "our DFT code", "energy_above_hull_meV_per_atom": 130, "magnetic_order": "antiferromagnetic"}, "notes_on_the_results": {"notes": ["Part of La 5d lies far down, among the s bands, which pull its lower mark down to −9.8 eV, so that isn't given as a value.", "Within 1.5 eV of the Fermi level the density of states, per eV and atom and averaged over about 0.1 eV, is highest (1.11) at −1.35 eV. It stays above half of that from −2.03 to −0.93 eV, which reaches beyond those 1.5 eV. Within 1.5 eV of the Fermi level it is lowest (0.22) at −0.05 eV."]}, "run_times": {"this_property": ["Our DFT code, r²SCAN single point with density of states (24 atoms, 168 k-points, 980-point k-mesh for the density of states, spin-polarised): 99 s on 16 vCPUs (Intel Xeon)."]}}